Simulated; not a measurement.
{"formula": "TiCoAl2", "space_group": "Cmcm", "property": "optical response and colour of a metal", "method": {"name": "r²SCAN", "program": "dft", "known_error": "In our tests on 21 metals, its reflectance near 633 nm missed the measured one by 4 percentage points in the median, but by 19 to 28 in copper, TiN and AuAl₂, and in an earlier test by 38 in VN."}, "notes": ["The spectrum is that of independent particles, without local fields or spin–orbit coupling. The free electrons' damping isn't calculated, but taken as 0.1 eV. The transitions between bands are smeared by 0.1 eV, and their lifetimes, which would smooth peaks and dips, are left out.", "A reflectance is a flat surface's at normal incidence, and the colour is that of its mirror reflection in daylight. They and ε are means over polarisations. The film is free-standing and has that mean ε, and the sunlight is AM1.5G. The sphere is far smaller than the wavelength, and a value for a range is a mean over photon energy.", "The lowest plasmon is taken as the first energy at which ε₁ rises through zero with an ε₂ under 2, or under 5 if that zero is sharp. The strongest peak of energy loss can lie far higher. Over 8 eV ε₁ often grazes zero, so the plasmon can be many eV wide, and another zero could have counted. Its energy hasn't been tested against measurement.", "The remaining notes are on the crystal's structure and ground state.", "r²SCAN puts the magnetic metals Cr, Fe and Co too low in energy beside many of their compounds, so one that has been made can seem unstable, most of all where that element is among its competing phases."], "caution": "The crystal's structure or ground state is in some doubt; see the notes after the results.", "values": {"unscreened_plasma_energy_of_free_electrons_eV": 3.73, "least_unscreened_plasma_energy_over_polarisations_eV": 2.96, "polarisation_of_plasmon_and_onset": "along a", "lowest_plasmon_eV": 17.03, "interband_onset_eV": null, "reflectance_percent": {"450 nm": 50, "550 nm": 47, "633 nm": 51, "650 nm": 52}, "permittivity_at_633_nm": {"ε1": 0.84, "ε2": 19}, "interband_ε2": {"0.5 eV": 34, "0.75 eV": 46, "1 eV": 29, "1.25 eV": 24, "1.5 eV": 21, "2 eV": 18, "3 eV": 15, "5 eV": 7.6}, "colour_CIELAB": {"L*": 75, "a*": 3, "b*": -1, "C*": 3}, "sunlight_absorbed_by_an_opaque_piece_percent": 46, "daylight_through_a_10_nm_film_percent": 27, "width_of_hyperbolic_range_eV": 0.0, "absorption_of_a_small_sphere_in_water_um2_per_um3": {"400 to 700 nm": 14, "700 to 1350 nm": 5.7}, "mean_interband_ε2_from_800_to_2500_nm": 31}, "structure": {"cell": {"a": 3.976, "b": 9.02, "c": 6.36}, "sites": [["Ti", "4c", 0, 0.0664, 0.25], ["Co", "4c", 0, 0.8056, 0.25], ["Al", "8f", 0, 0.3546, 0.0463]], "relaxed_in": "r²SCAN", "starting_structure": "a calculated one from the Alexandria database"}, "ground_state": {"method": "r²SCAN", "program": "dft", "energy_above_hull_meV_per_atom": 103, "magnetic_order": "none"}, "notes_on_the_results": {"notes": ["The free electrons' plasma energy is 3.73 eV (4.1 along a, 4.0 along b and 3.0 along c). The plasmon is given for light polarised along a, where the crystal conducts best. That polarisation's ε₁ first rises through zero at 1.41 eV, but with an ε₂ of 18 that is too damped to count as a plasmon. The lowest zero that is sharp, or has little loss, is the plasmon at 17.03 eV.", "Up to 8 eV, the mean ε₂ of the transitions between bands has local peaks of 47 at 0.7 eV and 12 at 5.7 eV. For light polarised along a, the ε₂ of the transitions between bands is already over 1 at 0.3 eV, the lowest energy that is looked at, so no onset is given. A clear window, in which it stays under 1 just above the plasmon, is looked for only where the plasmon lies under 5 eV.", "At 633 nm, by axis, ε is 1.9 + 12i along a, −1.1 + 23i along b and 1.8 + 23i along c. Depending on the polarisation, it reflects 43% along a, 57% along b and 55% along c, a contrast of 14 points.", "Between 0.5 and 5 eV, a small sphere of it in water absorbs with its most prominent peak at 4.80 eV, where its cross-section for each volume is 64 μm² per μm³ and ε is −2.2 + 6.2i for the polarisation that absorbs most. The sphere's plasmon needs ε₁ near −3.5 and a small ε₂.", "From 2.68 eV to 4.14 eV, ε₁ is negative for one polarisation and positive for another, and that is the widest of several such stretches. But to count as hyperbolic it has to be larger in size than ε₂ in both, and no such range is 0.05 eV wide. Within that stretch it comes nearest at 3.60 eV, where ε is 3.9 + 13i along a, −0.61 + 11i along b and −2.4 + 13i along c.", "The remaining notes are on the crystal's structure and ground state.", "Another structure of this formula, one from Alexandria in space group P4/mmm, lies 52 meV per atom below the crystal."]}, "run_times": {"this_property": ["r²SCAN single point with independent-particle optics (8 atoms, 576 k-points, 288-point k-mesh for the optics, 92 bands, k·p interpolation between the k-points): 65 s on 4 vCPUs (Intel Xeon)."]}}